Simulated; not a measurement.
{"formula": "La10Ga3Sb3", "space_group": "P-62m", "property": "plasma frequency and Fermi velocity", "method": {"name": "r²SCAN", "program": "The DFT code and BoltzTraP2 26.3.1", "known_error": "In our tests on 28 metals, its plasma frequencies missed the measured ones by 13% in the median and were mostly too high, most of all in the magnets Fe and FeSn, at 1.7 and 2.6 times the measured."}, "notes": ["BoltzTraP2 interpolated the bands from 240 irreducible k-points. The sums over the Fermi surface are at 300 K, without spin–orbit coupling. The plasma frequency is Drude's, unscreened. All electrons are taken to have one mean free path λ, which isn't calculated. Correlations that make electrons heavier are left out.", "These are the figures of the magnetic order that is given, and can change much with that order.", "The remaining notes are on the crystal's structure and ground state.", "r²SCAN can give a metal moments that are too large, or that the real one lacks, and can choose the wrong order."], "caution": "The crystal's structure or ground state is in some doubt; see the notes after the results.", "values": {"plasma_frequency_eV": 1.39, "rms_fermi_velocity_1e5_m_per_s": 1.7, "resistivity_times_mean_free_path_1e-16_ohm_m2": 47.8, "lowest_plasma_frequency_eV": 1.14, "highest_plasma_frequency_eV": 1.8, "resistivity_times_mean_free_path_along_best_axis_1e-16_ohm_m2": 29.3, "resistivity_times_mean_free_path_along_worst_axis_1e-16_ohm_m2": 69.8, "spin_polarisation_of_current_percent": 34}, "structure": {"cell": {"a": 9.432, "c": 6.817}, "sites": [["La", "3f", 0.2664, 0, 0], ["La", "3g", 0.74, 0, 0.5], ["La", "4h", "1/3", "2/3", 0.2491], ["Ga", "3f", 0.6205, 0, 0], ["Sb", "3g", 0.3846, 0, 0.5]], "relaxed_in": "r²SCAN", "starting_structure": "a calculated one from the Alexandria database"}, "ground_state": {"method": "r²SCAN", "program": "dft", "energy_above_hull_meV_per_atom": 59, "magnetic_order": "ferromagnetic", "kind_of_order_is_decided_in_this_method": false}, "notes_on_the_results": {"notes": ["The plasma frequency is 1.14 eV in the ab plane and 1.80 along c, with a root mean square of 1.39.", "The resistivity times λ is 69.8 × 10⁻¹⁶ Ω m² in the ab plane and 29.3 along c, with a harmonic mean of 47.8.", "The mean plasma frequency is 1.14 eV for the majority spin and 0.80 eV for the minority spin, which add in squares. In these sums the two spins have 0.57 and 0.27 states per eV and atom, with root-mean-square velocities of 1.69 and 1.71 × 10⁵ m/s. With one relaxation time, the current's spin polarisation is 34%, in favour of the majority spin.", "The remaining notes are on the crystal's structure and ground state.", "The magnetic order is undecided, since the lowest states are too close to rank with confidence."]}, "run_times": {"this_property": ["r²SCAN single point with band energies, 7 runs (16 atoms, 216 k-points, spin-polarised): from 1.9 min (bands at 20 k-points) to 6.4 min (bands at 240 k-points) on 16 vCPUs, summing to 33 min.", "BoltzTraP2, band interpolation and Boltzmann transport, 4 runs (16 atoms): from 4 s (26 bands, 48 irreducible k-points) to 7 s (26 bands, 240 irreducible k-points) on 4 vCPUs (AMD EPYC), summing to 20 s.", "Together these used 8.8 vCPU-hours."]}}